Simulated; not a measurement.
{"formula": "Y13Mg2", "space_group": "P-1", "property": "Bader charges", "method": {"name": "r²SCAN, with Bader's analysis of the density", "program": "our DFT code", "known_error": "In our tests on over 100 crystals, our DFT code's and VASP's mean charges of an element differed by 0.01 e in the median, and by about 0.3 e at most, in perchlorates, where our DFT code's match a calculation with all the electrons."}, "notes": ["Sites are numbered by element in the order of the structure's list, and are given only where an element's atoms differ by 0.05 e or more.", "A Bader charge is not an oxidation state: in a salt it's usually smaller, and in an alloy it also counts how the atoms share the space.", "Our own script averages the atoms' charges, and gives any maximum of the density on a bond between two like atoms of a non-metal or metalloid to those atoms.", "Electrons between the atoms, as in an electride, count as an atom's unless the density has a maximum there.", "The remaining notes are on the crystal's structure and ground state.", "r²SCAN can give a metal moments that are too large, or that the real one lacks, and can choose the wrong order."], "caution": "The crystal's structure or ground state is in some doubt; see the notes after the results.", "values": {"mean_charges_e": {"Y": 0.21, "Mg": -1.34}, "charges_of_unlike_sites_e": {"Y1": 0.13, "Y2": 0.04, "Y3": -0.07, "Y4": 0.32, "Y5": -0.04, "Y6": 0.55, "Y7": 0.47}, "mean_basin_volumes_Å3": {"Y": 31.5, "Mg": 35.6}}, "structure": {"cell": {"a": 6.752, "b": 8.717, "c": 9.134, "alpha": 65.23, "beta": 80.47, "gamma": 82.88}, "sites": [["Y", "1a", 0, 0, 0], ["Y", "2i", 0.13, 0.4748, 0.7469], ["Y", "2i", 0.1895, 0.2304, 0.1589], ["Y", "2i", 0.2517, 0.9428, 0.5756], ["Y", "2i", 0.3084, 0.6643, 0.9731], ["Y", "2i", 0.3654, 0.414, 0.3928], ["Y", "2i", 0.4934, 0.1371, 0.7945], ["Mg", "2i", 0.059, 0.7589, 0.3844]], "relaxed_in": "r²SCAN", "starting_structure": "a calculated one from the Alexandria database"}, "ground_state": {"method": "r²SCAN", "program": "our DFT code", "energy_above_hull_meV_per_atom": 56, "magnetic_order": "antiferromagnetic"}, "notes_on_the_results": {"notes": ["The remaining notes are on the crystal's structure and ground state.", "Against the structure on which the magnetic orders were first compared, the lowest one's relaxation strains the crystal by up to 1.4% and shifts atoms by up to 0.10 Å."]}, "run_times": {"this_property": ["Our DFT code, r²SCAN single point with Bader charges (30 atoms, 120 k-points, spin-polarised): 8.3 min on 16 vCPUs (AMD EPYC)."]}}